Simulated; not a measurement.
{"series": "added X (1.7 per nm², or 1/4 for each (1×1) cell of the unreconstructed face), on bare Si(100), with buckled dimers (p(2×2))", "what_changes": "the halogen X", "about": "These values are gathered from the members' own records, and the series may have further members that aren't given here. A pair of members is compared in the methods that have both. The methods disagree on it if two put it in opposite orders, each by more than any stated margin, and it's otherwise too close to tell if one is within that margin. Signs are counted likewise. A percentage is null where the mean size is within the margin. Agreement between methods doesn't show that they're right.", "quantities": [{"quantity": "the mean energy of 1/2 X₂(g) → X(surface), in eV", "methods_and_checks": ["r²SCAN+rVV10, on the lowest structures that a search on learned potentials and DFT's relaxations found. A mean or a change counts from the starting surface. RPBE, rev-vdW-DF2 and HSE06 are single points on the r²SCAN+rVV10 structures and lattice, and of those only rev-vdW-DF2 has dispersion. The cell keeps the untreated lattice, so a modified layer can be strained. Energies have no zero-point, thermal or spin–orbit terms, and none is a barrier. Against measurements, r²SCAN+rVV10 overbound atoms on metals by a mean 12% of their bonds (28% for halogens), where RPBE erred by 5%, and its shifts of levels were off by 38%. Both missed our marks. No binding energy was checked on a semiconductor."], "members": [{"member": "F", "note": "The added atoms lie on the surface, and break none of its back bonds.", "r²SCAN+rVV10": -4.86, "RPBE": -4.37, "rev-vdW-DF2": -4.59, "HSE06": -4.77}, {"member": "Cl", "note": "The added atoms lie on the surface, and break none of its back bonds.", "r²SCAN+rVV10": -2.83, "RPBE": -2.38, "rev-vdW-DF2": -2.6, "HSE06": -2.67}, {"member": "Br", "note": "The added atoms lie on the surface, and break none of its back bonds.", "r²SCAN+rVV10": -2.47, "RPBE": -2.0, "rev-vdW-DF2": -2.25, "HSE06": -2.3}, {"member": "I", "note": "The added atoms lie on the surface, and break none of its back bonds.", "r²SCAN+rVV10": -2.03, "RPBE": -1.55, "rev-vdW-DF2": -1.86, "HSE06": -1.84}], "agreement": {"margin": 0.03, "all methods": {"on_each_member's_sign": {"agree": 4, "disagree": 0}, "on_each_pair's_order": {"agree": 6, "disagree": 0}}, "RPBE against r²SCAN+rVV10": {"on_each_member's_sign": {"agree": 4, "disagree": 0}, "on_each_pair's_order": {"agree": 6, "disagree": 0}, "mean_difference": 0.473, "mean_absolute_difference_as_percent_of_the_mean_size": 15.5, "mean_absolute_difference_in_changes_between_members_as_percent_of_their_mean_size": 1.5}, "rev-vdW-DF2 against r²SCAN+rVV10": {"on_each_member's_sign": {"agree": 4, "disagree": 0}, "on_each_pair's_order": {"agree": 6, "disagree": 0}, "mean_difference": 0.223, "mean_absolute_difference_as_percent_of_the_mean_size": 7.3, "mean_absolute_difference_in_changes_between_members_as_percent_of_their_mean_size": 3.5}, "HSE06 against r²SCAN+rVV10": {"on_each_member's_sign": {"agree": 4, "disagree": 0}, "on_each_pair's_order": {"agree": 6, "disagree": 0}, "mean_difference": 0.153, "mean_absolute_difference_as_percent_of_the_mean_size": 5.0, "mean_absolute_difference_in_changes_between_members_as_percent_of_their_mean_size": 3.5}}}, {"quantity": "the rise of the vacuum level over the slab's inside, in eV", "methods_and_checks": ["r²SCAN+rVV10, on the lowest structures that a search on learned potentials and DFT's relaxations found. A mean or a change counts from the starting surface. RPBE, rev-vdW-DF2 and HSE06 are single points on the r²SCAN+rVV10 structures and lattice, and of those only rev-vdW-DF2 has dispersion. The cell keeps the untreated lattice, so a modified layer can be strained. Energies have no zero-point, thermal or spin–orbit terms, and none is a barrier. Against measurements, r²SCAN+rVV10 overbound atoms on metals by a mean 12% of their bonds (28% for halogens), where RPBE erred by 5%, and its shifts of levels were off by 38%. Both missed our marks. No binding energy was checked on a semiconductor."], "members": [{"member": "F", "r²SCAN+rVV10": 0.3, "RPBE": 0.3, "rev-vdW-DF2": 0.31, "HSE06": 0.33}, {"member": "Cl", "r²SCAN+rVV10": 0.24, "RPBE": 0.26, "rev-vdW-DF2": 0.26, "HSE06": 0.28}, {"member": "Br", "r²SCAN+rVV10": 0.2, "RPBE": 0.2, "rev-vdW-DF2": 0.21, "HSE06": 0.23}, {"member": "I", "r²SCAN+rVV10": 0.11, "RPBE": 0.12, "rev-vdW-DF2": 0.12, "HSE06": 0.15}], "agreement": {"margin": 0.03, "all methods": {"on_each_member's_sign": {"agree": 4, "disagree": 0}, "on_each_pair's_order": {"agree": 6, "disagree": 0}}, "RPBE against r²SCAN+rVV10": {"on_each_member's_sign": {"agree": 4, "disagree": 0}, "on_each_pair's_order": {"agree": 6, "disagree": 0}, "mean_difference": 0.0075, "mean_absolute_difference_as_percent_of_the_mean_size": 3.5, "mean_absolute_difference_in_changes_between_members_as_percent_of_their_mean_size": 11.5}, "rev-vdW-DF2 against r²SCAN+rVV10": {"on_each_member's_sign": {"agree": 4, "disagree": 0}, "on_each_pair's_order": {"agree": 6, "disagree": 0}, "mean_difference": 0.0125, "mean_absolute_difference_as_percent_of_the_mean_size": 5.9, "mean_absolute_difference_in_changes_between_members_as_percent_of_their_mean_size": 4.9}, "HSE06 against r²SCAN+rVV10": {"on_each_member's_sign": {"agree": 4, "disagree": 0}, "on_each_pair's_order": {"agree": 6, "disagree": 0}, "mean_difference": 0.035, "mean_absolute_difference_as_percent_of_the_mean_size": 16.5, "mean_absolute_difference_in_changes_between_members_as_percent_of_their_mean_size": 6.6}}}, {"quantity": "the energy to take off SiX(g), in eV", "methods_and_checks": ["r²SCAN+rVV10. Each value is one local removal from the lowest structure that a search found, with ligands from within 5 Å. What stays behind was only relaxed, so a value is an upper bound, and can jump by several eV between members with the atom that was within reach and how well its hole heals. All the methods share those structures, so their agreement doesn't make such a jump a trend in etching. None has been checked against a measurement. RPBE, rev-vdW-DF2 and HSE06 are single points on the r²SCAN+rVV10 structures and lattice, and of those only rev-vdW-DF2 has dispersion. The cell keeps the untreated lattice, so a modified layer can be strained. Energies have no zero-point, thermal or spin–orbit terms, and none is a barrier."], "members": [{"member": "F", "note": "Bonds cut: 3 Si–Si and 1 Si–F. It had none of its 1 ligand, and took 1 from other atoms.", "r²SCAN+rVV10": 5.73, "RPBE": 4.92, "rev-vdW-DF2": 5.25, "HSE06": 5.69}, {"member": "Cl", "note": "Bonds cut: 3 Si–Si and 1 Si–Cl. It had none of its 1 ligand, and took 1 from other atoms.", "r²SCAN+rVV10": 5.89, "RPBE": 4.96, "rev-vdW-DF2": 5.44, "HSE06": 5.77}, {"member": "Br", "note": "Bonds cut: 3 Si–Si. It had 1 of its 1 ligand already.", "r²SCAN+rVV10": 5.96, "RPBE": 4.95, "rev-vdW-DF2": 5.44, "HSE06": 5.86}, {"member": "I", "note": "Bonds cut: 3 Si–Si. It had 1 of its 1 ligand already.", "r²SCAN+rVV10": 5.85, "RPBE": 4.88, "rev-vdW-DF2": 5.35, "HSE06": 5.75}], "agreement": {"margin": 0.03, "all methods": {"on_each_member's_sign": {"agree": 4, "disagree": 0}, "on_each_pair's_order": {"agree": 2, "disagree": 1, "too_close_to_tell": 3}}, "RPBE against r²SCAN+rVV10": {"on_each_member's_sign": {"agree": 4, "disagree": 0}, "on_each_pair's_order": {"agree": 3, "disagree": 1, "too_close_to_tell": 2}, "mean_difference": -0.93, "mean_absolute_difference_as_percent_of_the_mean_size": 15.9, "mean_absolute_difference_in_changes_between_members_as_percent_of_their_mean_size": 87.7}, "rev-vdW-DF2 against r²SCAN+rVV10": {"on_each_member's_sign": {"agree": 4, "disagree": 0}, "on_each_pair's_order": {"agree": 5, "disagree": 0, "too_close_to_tell": 1}, "mean_difference": -0.487, "mean_absolute_difference_as_percent_of_the_mean_size": 8.3, "mean_absolute_difference_in_changes_between_members_as_percent_of_their_mean_size": 31.5}, "HSE06 against r²SCAN+rVV10": {"on_each_member's_sign": {"agree": 4, "disagree": 0}, "on_each_pair's_order": {"agree": 5, "disagree": 0, "too_close_to_tell": 1}, "mean_difference": -0.09, "mean_absolute_difference_as_percent_of_the_mean_size": 1.5, "mean_absolute_difference_in_changes_between_members_as_percent_of_their_mean_size": 32.9}}}, {"quantity": "the energy to take off SiX₂(g), in eV", "methods_and_checks": ["r²SCAN+rVV10. Each value is one local removal from the lowest structure that a search found, with ligands from within 5 Å. What stays behind was only relaxed, so a value is an upper bound, and can jump by several eV between members with the atom that was within reach and how well its hole heals. All the methods share those structures, so their agreement doesn't make such a jump a trend in etching. None has been checked against a measurement. RPBE, rev-vdW-DF2 and HSE06 are single points on the r²SCAN+rVV10 structures and lattice, and of those only rev-vdW-DF2 has dispersion. The cell keeps the untreated lattice, so a modified layer can be strained. Energies have no zero-point, thermal or spin–orbit terms, and none is a barrier."], "members": [{"member": "F", "note": "Bonds cut: 3 Si–Si and 1 Si–F. It had 1 of its 2 ligands, and took 1 from other atoms.", "r²SCAN+rVV10": 4.8, "RPBE": 3.82, "rev-vdW-DF2": 4.1, "HSE06": 4.72}, {"member": "Cl", "note": "Bonds cut: 3 Si–Si and 1 Si–Cl. It had 1 of its 2 ligands, and took 1 from other atoms.", "r²SCAN+rVV10": 5.39, "RPBE": 4.22, "rev-vdW-DF2": 4.73, "HSE06": 5.22}, {"member": "Br", "note": "Bonds cut: 3 Si–Si and 1 Si–Br. It had 1 of its 2 ligands, and took 1 from other atoms.", "r²SCAN+rVV10": 5.51, "RPBE": 4.25, "rev-vdW-DF2": 4.85, "HSE06": 5.3}, {"member": "I", "note": "Bonds cut: 3 Si–Si and 1 Si–I. It had 1 of its 2 ligands, and took 1 from other atoms.", "r²SCAN+rVV10": 5.72, "RPBE": 4.34, "rev-vdW-DF2": 5.06, "HSE06": 5.44}], "agreement": {"margin": 0.03, "all methods": {"on_each_member's_sign": {"agree": 4, "disagree": 0}, "on_each_pair's_order": {"agree": 5, "disagree": 0, "too_close_to_tell": 1}}, "RPBE against r²SCAN+rVV10": {"on_each_member's_sign": {"agree": 4, "disagree": 0}, "on_each_pair's_order": {"agree": 5, "disagree": 0, "too_close_to_tell": 1}, "mean_difference": -1.2, "mean_absolute_difference_as_percent_of_the_mean_size": 22.4, "mean_absolute_difference_in_changes_between_members_as_percent_of_their_mean_size": 44.8}, "rev-vdW-DF2 against r²SCAN+rVV10": {"on_each_member's_sign": {"agree": 4, "disagree": 0}, "on_each_pair's_order": {"agree": 6, "disagree": 0}, "mean_difference": -0.67, "mean_absolute_difference_as_percent_of_the_mean_size": 12.5, "mean_absolute_difference_in_changes_between_members_as_percent_of_their_mean_size": 4.2}, "HSE06 against r²SCAN+rVV10": {"on_each_member's_sign": {"agree": 4, "disagree": 0}, "on_each_pair's_order": {"agree": 6, "disagree": 0}, "mean_difference": -0.185, "mean_absolute_difference_as_percent_of_the_mean_size": 3.5, "mean_absolute_difference_in_changes_between_members_as_percent_of_their_mean_size": 22.2}}}]}